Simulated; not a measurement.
{"material": "amorphous C₆₄Si₃₆ at 2.043 g/cm³", "nominal_atomic_percent": {"C": 64.0, "Si": 36.0}, "how_its_cells_were_made": "Learned potentials (NEPs) cooled 6 melts of about 100 atoms (starting temperature 3400 to 3900 K) at 7.5 to 34 K/ps, at the stated density. Of several coolings of each, the amorphous one of lowest energy was annealed by the learned potential PET-MAD. The amorphous ones were 4 from NEP89 and 1 from the NEP fitted to PBEsol. VASP, in r²SCAN+rVV10 without spin, then relaxed each glass's atoms at 0 K. Springs hindered gas molecules from forming while it was hot. The density is an input. So fast a quench leaves far more dangling bonds than a real film has, and the composition may really crystallise or unmix.", "remarks": ["Some of these results are doubtful; see the notes after them."], "cell": "Number 4 of 4. One cell's values scatter about the glass's.", "atoms_in_the_cell": {"C": 64, "Si": 36}, "structure": {"method": "A learned potential's quench, last relaxed in r²SCAN+rVV10 by our DFT code.", "cubic_cell_side_angstrom": 11.31, "positions_angstrom": {"C": [[6.22, 2.08, 5.46], [10.83, 10.09, 2.87], [9.99, 0.67, 5.14], [7.48, 4.36, 9.37], [5.66, 2.49, 2.7], [7.32, 4.3, 1.24], [8.5, 5.01, 3.37], [0.44, 2.79, 10.29], [2.32, 1.91, 7.37], [5.2, 10.04, 6.28], [0.99, 3.52, 11.23], [0.54, 8.8, 0.02], [9.55, 5.81, 5.57], [7.57, 3.84, 6.9], [10.5, 6.13, 0.33], [7.72, 4.02, 5.51], [9.41, 5.77, 2.49], [11.21, 10.46, 7.93], [5.23, 6.1, 9.87], [2.05, 4.62, 1.9], [4.28, 0.2, 2.81], [1.53, 10.57, 4.88], [6.87, 3.11, 4.74], [10.21, 6.85, 2.84], [1.29, 1.67, 2.35], [7.96, 8.95, 5.77], [2.19, 0.08, 10.14], [0.66, 7.64, 4.81], [6.67, 3.28, 3.36], [9.26, 5.29, 8.08], [5.27, 2.9, 1.37], [9.53, 5.48, 9.51], [4.55, 0.07, 5.62], [4.04, 2.3, 0.67], [2.85, 10.88, 11.22], [3.28, 7.24, 4.95], [9.16, 8.84, 4.96], [8.36, 4.89, 0.4], [2.66, 10.19, 7.64], [6.13, 3.79, 0.67], [9.98, 5.77, 6.94], [8.57, 5.0, 4.83], [1.37, 8.46, 10.07], [0.22, 1.93, 9.37], [5.1, 1.34, 3.44], [2.07, 4.92, 3.22], [7.51, 4.22, 2.66], [8.42, 4.87, 10.27], [0.94, 1.81, 6.66], [9.09, 10.59, 10.76], [5.34, 1.18, 4.88], [6.72, 10.62, 1.39], [10.53, 6.15, 10.19], [1.32, 2.03, 3.71], [5.92, 11.03, 0.3], [8.03, 4.55, 8.03], [8.41, 10.73, 9.58], [7.96, 9.27, 7.1], [2.79, 7.73, 6.12], [1.26, 7.78, 6.24], [5.17, 7.09, 9.11], [9.42, 5.5, 1.06], [9.98, 9.52, 1.72], [5.12, 8.16, 8.27]], "Si": [[3.58, 0.53, 7.2], [2.4, 9.08, 0.2], [6.55, 10.98, 9.82], [3.88, 8.89, 7.15], [4.13, 2.74, 10.11], [0.55, 0.97, 5.04], [0.97, 6.67, 9.61], [6.27, 9.27, 4.94], [1.6, 3.6, 6.64], [4.2, 0.42, 0.9], [1.42, 10.06, 9.03], [2.12, 3.49, 4.4], [0.33, 0.24, 1.86], [9.02, 1.0, 6.71], [8.45, 10.24, 1.09], [4.36, 8.38, 3.94], [6.89, 2.11, 7.15], [6.24, 9.52, 7.85], [10.17, 7.32, 4.59], [10.76, 7.78, 1.28], [9.8, 10.38, 4.39], [9.26, 10.33, 7.93], [2.18, 2.88, 1.21], [2.17, 1.8, 9.26], [11.0, 1.12, 7.84], [6.03, 10.75, 3.09], [2.72, 8.25, 2.28], [0.56, 6.25, 7.3], [10.79, 10.31, 0.15], [5.76, 4.41, 10.18], [5.32, 1.27, 8.68], [1.0, 9.24, 3.69], [3.41, 10.59, 4.29], [1.92, 6.67, 3.79], [1.17, 9.77, 6.57], [1.1, 5.3, 0.33]]}}, "density": {"method": "It's an input.", "g_per_cm3": 2.04}, "pressure": {"method": "The static pressure at that density, in r²SCAN+rVV10 by our DFT code.", "known_error": "It was within 1.5 GPa of VASP's in 19 films. It depends on the quench, and isn't a prediction of a deposited film's stress.", "gpa": -2.8}, "thermal_conductivity": {"method": "Calculated by the harmonic theory of Allen and Feldman, in r²SCAN+rVV10 without spin, by our plane-wave PAW DFT code. That relaxed the cell's atoms again at its volume, to 0.003 eV/Å, and found its force constants by perturbation theory, at 500 eV and the k-point (¼, ¼, ¼). They were interpolated to 4×4×4 wavevectors, with the long-ranged forces of the Born charges. A mode's diffusivity sums its couplings to the others by the heat flux, and we gave that sum's delta function a Gaussian's standard deviation of 1.8 meV, which is four spacings of the lower half of the modes. The modes have Bose–Einstein statistics, and the structure is frozen at every temperature. Anharmonicity, the long free paths of sound waves, any electrons' heat and a film's interfaces are left out.", "known_error": "It failed its check, and can read far too low. For 17 films of silicon nitride, silicon and carbon at room temperature, it gave a median 0.7 of the measured value, and 0.4 to 1.0 for eight in ten. It told them apart no better than one constant does. Hydrogenated silicon came out at a third of the measured value, and a bulk diamond-like carbon at under a tenth. Three carbon films read 0.8 to 1.5 at room temperature, and 0.4 to 0.9 at 100 K.", "cautions": ["Some of these results are doubtful; see the notes after them."], "at_300_k_w_per_m_k": 0.916, "along_x_y_and_z_at_300_k_w_per_m_k": [0.745, 0.68, 1.32], "by_temperature_w_per_m_k": {"100 K": 0.374, "150 K": 0.58, "200 K": 0.73, "250 K": 0.838, "300 K": 0.916, "400 K": 1.02, "500 K": 1.07, "600 K": 1.11}, "notes_on_the_results": {"cautions": ["In this cell, halving or doubling the Gaussian changes the value at 100 K by 10%."]}}, "dielectric_response": {"method": "Perturbation theory in r²SCAN+rVV10 by our DFT code, on a shifted 2×2×2 mesh, with the ions' part from the harmonic modes at Γ. One soft mode can dominate that part in a cell.", "known_error": "These weren't checked against measurements, and defect levels in a quenched cell's gap can inflate them. In 16 cells the electronic constant was a median 7% above that of a method in VASP, and the static one 11%.", "electronic_dielectric_constant": 13.2, "static_dielectric_constant": 16.4, "mean_born_charges_e": {"C": -1.06, "Si": 1.89}}, "notes_on_the_results": {"remarks": ["1 of the 6 melts ended with crystallites or stacked layers, and is left out.", "At this density 1 of the 6 melts ended with a large hole, or with no network that runs through the cell in all three directions, and is left out.", "The cells that count have small voids, as 3% of their volume lies over 2.5 Å from any atom."]}, "run_times": ["r²SCAN+rVV10 relaxation, perturbation theory with a field and Allen–Feldman sums in our DFT code (100 atoms): 595 s on 16 vCPUs (AMD EPYC)."]}